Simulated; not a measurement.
{"formula": "Y4UP5", "space_group": "Immm", "property": "electric field gradients and quadrupole couplings", "method": {"name": "r²SCAN", "program": "dft", "known_error": "In our tests on 74 crystals, none a known magnet or with a U, 83 quadrupole couplings lay typically 10% from the measured ones, but small ones can be far off, and in four salts with nearly degenerate d orbitals Fe's Mössbauer splittings were mostly 1.6 to 3 times too large."}, "notes": ["The gradients are for atoms at rest. Vzz is the tensor's principal value of largest size. A site's number counts its element's sites in the structure's order.", "Spin–orbit coupling is left out, which can move the gradients at and beside U. In our tests it moved some heavy elements' by next to nothing, and Bi's in Bi₂Se₃ by over half.", "The gradients are those of the magnetic state, whose order, uneven filling of the orbitals or slight distortion can give a site a gradient or an asymmetry that the structure's symmetry forbids. Where it makes a site's atoms differ, the largest is given.", "The remaining notes are on the crystal's structure and ground state.", "A partly filled 5f shell has several states in r²SCAN, and a calculation can end in one that is up to 0.1 eV per atom above the lowest, with another gap and another ranking of the magnetic orders. In our tests, r²SCAN's volumes for metals with moments on uranium ran from 4% too small to 7% too large.", "DFT can miss strong correlation in the 5f bands of uranium, so the real states at the Fermi level may be quite different.", "r²SCAN can give a metal moments that are too large, or that the real one lacks, and can choose the wrong order."], "caution": "Some of these results are doubtful; see the notes after them.", "values": {"sites": {"Y1": {"Vzz_1e21_V_per_m2": 0.39, "asymmetry": 0.53}, "Y2": {"Vzz_1e21_V_per_m2": 0.12, "asymmetry": 0.86}, "U": {"Vzz_1e21_V_per_m2": null}, "P1": {"Vzz_1e21_V_per_m2": -2.38, "asymmetry": 0.01, "Vzz_axis": "along b (towards a neighbouring U)"}, "P2": {"Vzz_1e21_V_per_m2": -0.56, "asymmetry": 0.17, "Vzz_axis": "along c"}, "P3": {"Vzz_1e21_V_per_m2": -0.28, "asymmetry": 0.95, "Vzz_axis": "along a"}}}, "structure": {"cell": {"a": 4.005, "b": 5.678, "c": 20.128}, "sites": [["Y", "4i", 0, 0, 0.2014], ["Y", "4i", 0, 0, 0.399], ["U", "2a", 0, 0, 0], ["P", "2d", 0.5, 0, 0.5], ["P", "4j", 0.5, 0, 0.0989], ["P", "4j", 0.5, 0, 0.2999]], "relaxed_in": "r²SCAN", "starting_structure": "a calculated one from the Alexandria database"}, "ground_state": {"method": "r²SCAN", "program": "dft", "energy_above_hull_meV_per_atom": 2, "magnetic_order": "antiferromagnetic"}, "notes_on_the_results": {"notes": ["In 10²¹ V/m², Vzz comes out as +4.24 (asymmetry 0.68) at U. That isn't given as a value, since the f shell may be partly filled, and this calculation can't be relied on for which of its orbitals are filled.", "By Löwdin's projections, P1's p orbital along the axis of Vzz holds 1.31 electrons, and the two across it 1.31 each on average; P2's p orbital along the axis of Vzz holds 1.31 electrons, and the two across it 1.31 each on average; P3's p orbital along the axis of Vzz holds 1.37 electrons, and the two across it 1.36 each on average. These counts move charge from anions to cations, so they compare only between sites with like neighbours, and to about 0.03 electron. In our tests an imbalance of under 0.2 electron followed the gradient poorly.", "At Y1 and Y2, a coarser mesh of k-points may change the gradient by up to a quarter, or by 0.04 × 10²¹ V/m² where it is small.", "Where the asymmetry is near 1, Vzz's sign and axis say little.", "The remaining notes are on the crystal's structure and ground state.", "The ground state's moments on uranium are the spins alone, without the orbital moments that spin–orbit coupling brings. The real moments on uranium, and their order, may be quite different, and in many such metals they vanish."]}, "run_times": {"this_property": ["r²SCAN single point with electric field gradients, 2 runs (20 atoms, spin-polarised): 68 s (196 k-points) and 1.9 min (468 k-points) on 16 vCPUs (Intel Xeon).", "r²SCAN single point (20 atoms, 196 k-points, spin-polarised): 74 s on 16 vCPUs (Intel Xeon).", "Together these used 69 vCPU-minutes."]}}